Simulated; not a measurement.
{"formula": "Cs2Ac2ZrSe6", "space_group": "C2/m", "property": "point defect", "of": {"defect": "Cs vacancy"}, "method": {"name": "HSE06 supercell at one k-point, with the atoms held where r²SCAN+rVV10 left them after a search in PBEsol, and corrected for its size", "program": "VASP 6.6.1, with our DFT code for the band gap and the permittivities, and pydefect 0.10.1 for the correction", "known_error": "This sort of defect wasn't checked systematically, but donors' levels deeper than 0.1 eV were 0.3 eV from measured ones on average, and anion vacancies' 0.5 eV; it binds localised holes less deeply than our study in r²SCAN, by up to 2 eV in the widest gaps."}, "notes": ["Charges from +1 to −1 were calculated, in a supercell of 55 atoms whose images lie 12.9 Å apart. There, at one mean-value k-point, away from Γ, VASP relaxed six defect structures with PBEsol, and then, with r²SCAN+rVV10, the best at each charge that the defect held. A relaxation stops, often at its first step in the second functional, once it is predicted to gain under 4 meV more in the first or 8 meV in the second, and that gain is counted. One that runs out of steps may have up to 50 meV left. The size correction (after Kumagai and Oba) uses a static permittivity of 6.8 to 16.9 by axis.", "The remaining notes are on the crystal's structure and ground state.", "The gap in r²SCAN+rVV10 is typically 20 to 30% too narrow, by our tests.", "With spin–orbit coupling a gap in r²SCAN+rVV10 is usually too narrow, so it needn't be nearer the real one than the gap without."], "caution": "Some of these results are doubtful; see the notes after them.", "structure": {"cell": {"a": 7.598, "b": 12.943, "c": 8.81, "beta": 107.26}, "sites": [["Cs", "4g", 0, 0.174, 0], ["Ac", "4h", 0, 0.334, 0.5], ["Zr", "2c", 0, 0, 0.5], ["Se", "4i", 0.2288, 0, 0.3124], ["Se", "8j", 0.2149, 0.149, 0.6884]], "relaxed_in": "r²SCAN+rVV10", "starting_structure": "a calculated one from the Alexandria database"}, "values": {"host_band_gap_eV": 2.68, "stable_charges": null, "transition_levels": [{"charges": "+1/-1", "above_valence_band_eV": null, "below_conduction_band_eV": null}]}, "ground_state": {"method": "r²SCAN+rVV10", "program": "our DFT code", "energy_above_hull_meV_per_atom": 68, "magnetic_order": "none"}, "notes_on_the_results": {"notes": ["VASP then ran HSE06 on four of the defect's structures and on the perfect cell, with the atoms held. Those are the states that were stable in r²SCAN or might become so, and the hybrid hasn't tested any other charge. The valence-band top is the perfect cell's highest level, moved by r²SCAN's step from its k-point to the true top, and the gap of 2.7 eV is HSE06's by our DFT code. These values leave out spin–orbit coupling, which narrows the ground state's gap by 0.14 eV.", "As the Fermi level rises through the gap, the defect's charge seems to go from +1 to −1. (+1/−1) isn't settled: at a charge of 0, the study in r²SCAN, with self-interaction taken out, traps its hole, and the hybrid binds it less than that study does, and by under 0.6 eV if at all, on a structure from that study. Whatever that state's energy, the charges +1 and −1 cross 0.51 eV above the valence-band top and 2.17 eV below the conduction-band bottom, so the acceptor level is at least that deep. The charge of +1 may not be stable at all, since the state at a charge of 0 may lie lower.", "Counting from the valence-band top, the study from r²SCAN+rVV10's energies, in the same gap, has (+1/0) unsettled at 0.25 eV; (0/−1) at 0.54 eV. That study's energy at a charge of 0 isn't plain r²SCAN's, whose self-interaction tends to spread a carrier. The trapped hole's energy is taken from its orbital, as calculated in the same structure without that carrier.", "At a charge of −1, its 6 nearest Se (at first 3.58 to 3.73 Å away) move about 0.05 Å outwards, and its 2 nearest Cs (at first 4.28 Å away) move about 0.35 Å inwards. At a charge of +1, its 6 nearest Se (at first 3.58 to 3.73 Å away) move by up to 0.1 Å outwards and 0.6 Å inwards, and its 2 nearest Cs (at first 4.28 Å away) move about 0.4 Å inwards, and two Se have formed a bond of 2.39 Å.", "With self-interaction taken out, the study in r²SCAN traps a hole 0.54 eV from the valence-band top, at a charge of 0. Methods can differ by half an eV or more on such a carrier, even on one structure.", "These further numbers aren't settled. A state at a charge of 0 isn't counted, since a carrier is bound less than in r²SCAN with its self-interaction taken out. If it is counted, then by HSE06's own states, at +1, 0 and −1, the metastable (0/−1) lies 0.24 eV above the valence-band top.", "The study in r²SCAN has these doubts, which the hybrid hasn't tested. With the Fermi level at the valence-band top, Ac on Cs's site and a distant vacancy of Ac together cost 1.8 eV less, so there this vacancy may turn into such a pair.", "HSE06 often makes so wide a gap too narrow, by a few tenths of an eV or, in the widest, by over 2 eV, so levels may lie further from one edge or both than is given, and one just inside the true gap may be missed."]}, "run_times": {"this_property": ["Our DFT code, r²SCAN single point, 2 runs (11 atoms): 26 s (3×3×3 k-mesh) and 26 s (100 k-points) on 4 vCPUs.", "Our DFT code, r²SCAN single point with band energies (11 atoms, 3×3×3 k-mesh, bands at 77 k-points): 9 s on 16 vCPUs (AMD EPYC).", "Our DFT code, r²SCAN single point with band energies, 2 runs (11 atoms): 16 s (3×3×3 k-mesh, bands at 10 k-points) and 47 s (48 k-points, bands at 4 k-points) on 4 vCPUs.", "Our DFT code, HSE06 single point with band energies (11 atoms, 3×3×3 k-mesh, bands at 3 k-points): 99 s on 32 vCPUs (AMD EPYC).", "Our DFT code, r²SCAN DFPT Γ-point phonons, permittivity and Born charges with their ground state (11 atoms, 45 k-points, 144-point k-mesh for the field's response in a reduced basis): 19 min on 16 vCPUs (Intel Xeon).", "pydefect, finite-size charge corrections, 14 runs: 2 to 3 s each on 4 vCPUs (AMD EPYC), summing to 34 s.", "Its runs, timed or not, include those on the perfect crystal, and the semilocal search for the defect's structures."]}}